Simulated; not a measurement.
{"material": "amorphous Ta₀.₆Si₀.₄O₂.₃ on Ge", "family": "amorphous insulators on silicon, germanium and other cubic channels", "design": {"channel": "Ge", "host": "Ta", "guest": "Si", "share": 0.4, "nitrogen": 0}, "what": "one cell of amorphous Ta₀.₆Si₀.₄O₂.₃", "formula": "Ta18O69Si12", "method": "Quenched from the melt with the learned potential PET-MAD, which also gave the vibrations, and relaxed with its cell in r²SCAN (our DFT code). The gap with vibrations is from one snapshot, so its difference from the gap at rest is noisy. A gap is at Γ. It passes over one filled level for every 20 anions, and up to as many empty ones that are spread over fewer than ten atoms. The optical permittivity is from r²SCAN in VASP.", "check_against_measurements": {"summary": "This method failed its check, against internal photoemission from one group on 12 channels and photoemission from seven groups on silicon. Between channels, a change in the insulator's conduction edge over the channel's valence edge was 0.68 eV off (root mean square), where 0.5 was allowed and predicting no change gives 0.70. A change of insulator was 0.69 eV off for electrons, against 0.64, and 0.87 for holes, against 0.92. Without silica, both were about twice as far off as predicting no change. Against internal photoemission, the conduction edges of insulators other than silica lay 0.5 eV too low on silicon, on average, and 0.5 eV too high on germanium. Barriers for holes were 0.7 eV too high on average, and Al₂O₃'s and HfO₂'s on silicon 0.9 to 2.3 eV too high. Nine of the alloy channels weren't compared, SiGe among them. The channel's gap, which the barrier for electrons subtracts, is unchecked, as are the density, the permittivity and the bonds.", "properties": {}}, "caveats": ["By our own rule, a cell is partly crystallised if its cations' strongest Bragg peak is over half a perfect crystal's. Glassy ones have 0.15 to 0.4 of it, and some lie between.", "The hybrid's gaps of these glasses can miss those of real films by about 2 eV either way. Silica's is 9.9 eV against a measured 8.9 (Afanas'ev and Stesmans, 2000)."], "quench_ps": 13.8, "partly_crystallised": false, "density_g_cm3": 5.148, "optical_permittivity_zz": 3.117, "gap_ev": {"r2scan": 4.357, "hse06": 5.474, "dielectric_dependent_pbe0": 6.931, "dielectric_dependent_pbe0_with_vibrations": 6.562}, "cations": {"Si": {"anions_around": 4.0, "median_bond_angstrom": 1.625}, "Ta": {"anions_around": 5.444, "median_bond_angstrom": 1.931}}, "largest_force_left_ev_angstrom": 0.054, "structure_from_learned_potential": {"lattice_angstrom": [[11.44, 0.0, 0.0], [0.0, 11.44, 0.0], [0.0, 0.0, 11.44]], "sites_fractional": [["O", 0.6389, 0.9303, 0.0274], ["Si", 0.3231, 0.7766, 0.0031], ["Ta", 0.4046, 0.948, 0.6433], ["O", 0.963, 0.6126, 0.0391], ["O", 0.348, 0.4842, 0.3067], ["O", 0.3583, 0.3014, 0.666], ["O", 0.9513, 0.4127, 0.9256], ["Si", 0.4763, 0.2358, 0.6145], ["O", 0.8641, 0.0369, 0.8779], ["O", 0.3656, 0.7003, 0.4079], ["Ta", 0.0146, 0.0129, 0.4428], ["O", 0.839, 0.1788, 0.0632], ["O", 0.7712, 0.402, 0.0725], ["O", 0.2742, 0.0379, 0.6981], ["O", 0.9582, 0.1789, 0.5021], ["Ta", 0.8963, 0.7648, 0.0659], ["O", 0.0772, 0.1111, 0.0637], ["O", 0.2476, 0.4973, 0.7723], ["Ta", 0.783, 0.1644, 0.4701], ["O", 0.243, 0.3191, 0.1838], ["O", 0.2736, 0.0925, 0.1829], ["Ta", 0.5863, 0.8088, 0.14], ["O", 0.9533, 0.7515, 0.2253], ["O", 0.0916, 0.1147, 0.3313], ["Ta", 0.7363, 0.058, 0.9947], ["O", 0.4525, 0.8791, 0.7804], ["O", 0.852, 0.9893, 0.4398], ["O", 0.7981, 0.2853, 0.7903], ["Ta", 0.9973, 0.9986, 0.9653], ["O", 0.9653, 0.4024, 0.4567], ["Si", 0.8461, 0.6785, 0.5282], ["O", 0.6471, 0.0762, 0.4333], ["O", 0.483, 0.696, 0.2114], ["O", 0.3444, 0.5258, 0.1026], ["O", 0.0766, 0.9925, 0.5917], ["O", 0.5922, 0.2657, 0.6878], ["O", 0.1591, 0.4921, 0.9877], ["Ta", 0.4937, 0.7119, 0.8243], ["O", 0.7308, 0.7353, 0.1107], ["O", 0.5339, 0.888, 0.5334], ["O", 0.272, 0.7455, 0.129], ["Ta", 0.8446, 0.2989, 0.1826], ["Si", 0.03, 0.5289, 0.9481], ["O", 0.161, 0.6471, 0.6232], ["O", 0.6227, 0.1645, 0.0781], ["Ta", 0.6652, 0.9103, 0.4429], ["Si", 0.1262, 0.5489, 0.7196], ["O", 0.6389, 0.8661, 0.2917], ["Ta", 0.1341, 0.1941, 0.1932], ["O", 0.4219, 0.134, 0.9711], ["O", 0.6576, 0.1131, 0.8522], ["Ta", 0.063, 0.3114, 0.5575], ["O", 0.808, 0.4268, 0.293], ["O", 0.7601, 0.1217, 0.634], ["Ta", 0.5167, 0.2704, 0.012], ["O", 0.0432, 0.5977, 0.8225], ["O", 0.8059, 0.1922, 0.3029], ["O", 0.4712, 0.0964, 0.6039], ["O", 0.0598, 0.4369, 0.6619], ["O", 0.7563, 0.7824, 0.4953], ["Ta", 0.3259, 0.6458, 0.2563], ["Si", 0.7019, 0.1911, 0.7421], ["O", 0.9665, 0.6918, 0.4532], ["Ta", 0.3164, 0.5012, 0.9229], ["O", 0.1588, 0.6658, 0.3126], ["Si", 0.1367, 0.0641, 0.7031], ["O", 0.8621, 0.9452, 0.0731], ["Ta", 0.3152, 0.672, 0.5623], ["Si", 0.3372, 0.367, 0.5381], ["O", 0.0893, 0.0205, 0.8276], ["Si", 0.3527, 0.409, 0.1869], ["Si", 0.039, 0.7378, 0.3375], ["Ta", 0.3668, 0.022, 0.0743], ["O", 0.0692, 0.8751, 0.3743], ["O", 0.3339, 0.5058, 0.5411], ["O", 0.7709, 0.5463, 0.8342], ["O", 0.4644, 0.9389, 0.1668], ["Si", 0.7888, 0.6834, 0.7958], ["O", 0.7906, 0.5532, 0.4932], ["O", 0.8447, 0.7573, 0.8995], ["Ta", 0.7848, 0.4023, 0.9067], ["O", 0.374, 0.3529, 0.9438], ["O", 0.4556, 0.3028, 0.4852], ["O", 0.1047, 0.1996, 0.6764], ["O", 0.8564, 0.6871, 0.6705], ["Si", 0.8281, 0.4326, 0.431], ["O", 0.4724, 0.3385, 0.1577], ["O", 0.4351, 0.6743, 0.6727], ["O", 0.0078, 0.3052, 0.1903], ["O", 0.3003, 0.8423, 0.574], ["O", 0.4759, 0.5598, 0.8794], ["O", 0.7549, 0.3253, 0.4929], ["O", 0.4716, 0.7735, 0.9951], ["O", 0.651, 0.7261, 0.7865], ["O", 0.2867, 0.9134, 0.9815], ["O", 0.6168, 0.3558, 0.9185], ["O", 0.2094, 0.3223, 0.485], ["O", 0.2991, 0.691, 0.8955], ["O", 0.0382, 0.8449, 0.9994]]}, "structure_after_r2scan": {"lattice_angstrom": [[11.39, -0.031, 0.297], [-0.031, 11.597, 0.118], [0.297, 0.118, 11.481]], "sites_fractional": [["O", 0.6322, 0.9328, 0.0247], ["Si", 0.3371, 0.7888, 0.0072], ["Ta", 0.4078, 0.9436, 0.6423], ["O", 0.9477, 0.6096, 0.0369], ["O", 0.3408, 0.4832, 0.3074], ["O", 0.3571, 0.2957, 0.6744], ["O", 0.9488, 0.4087, 0.9321], ["Si", 0.4791, 0.2313, 0.6257], ["O", 0.8684, 0.0543, 0.8855], ["O", 0.3549, 0.6955, 0.4086], ["Ta", 0.0198, 0.0109, 0.4315], ["O", 0.7899, 0.1833, 0.0818], ["O", 0.7639, 0.4079, 0.0811], ["O", 0.2713, 0.0346, 0.68], ["O", 0.9673, 0.1759, 0.4912], ["Ta", 0.8934, 0.7628, 0.065], ["O", 0.0796, 0.102, 0.0498], ["O", 0.2516, 0.5121, 0.7763], ["Ta", 0.7909, 0.164, 0.4777], ["O", 0.2275, 0.3272, 0.1877], ["O", 0.2894, 0.111, 0.152], ["Ta", 0.5794, 0.8096, 0.1444], ["O", 0.9494, 0.7503, 0.2219], ["O", 0.0985, 0.1103, 0.3129], ["Ta", 0.7342, 0.0587, 0.9961], ["O", 0.4548, 0.876, 0.7774], ["O", 0.8569, 0.9884, 0.4372], ["O", 0.7976, 0.3005, 0.7909], ["Ta", 0.0017, 0.9922, 0.9601], ["O", 0.973, 0.404, 0.4711], ["Si", 0.8427, 0.6778, 0.5292], ["O", 0.6568, 0.0727, 0.4473], ["O", 0.4835, 0.6914, 0.2155], ["O", 0.3338, 0.5309, 0.1054], ["O", 0.0783, 0.986, 0.5776], ["O", 0.591, 0.2691, 0.6967], ["O", 0.1508, 0.5032, 0.991], ["Ta", 0.4966, 0.7114, 0.8208], ["O", 0.7287, 0.7391, 0.1095], ["O", 0.5304, 0.8879, 0.5249], ["O", 0.2793, 0.7509, 0.1317], ["Ta", 0.8394, 0.306, 0.1882], ["Si", 0.0217, 0.5277, 0.949], ["O", 0.1606, 0.6367, 0.6168], ["O", 0.5541, 0.1374, 0.0838], ["Ta", 0.6703, 0.9092, 0.4384], ["Si", 0.1275, 0.5427, 0.7197], ["O", 0.6452, 0.8717, 0.2884], ["Ta", 0.1387, 0.1895, 0.1739], ["O", 0.4093, 0.147, 0.9326], ["O", 0.66, 0.1257, 0.8619], ["Ta", 0.0697, 0.306, 0.5615], ["O", 0.8279, 0.4288, 0.3015], ["O", 0.7669, 0.132, 0.6438], ["Ta", 0.4932, 0.2721, 0.9985], ["O", 0.0362, 0.5901, 0.819], ["O", 0.8039, 0.2002, 0.3113], ["O", 0.4818, 0.0935, 0.6202], ["O", 0.0763, 0.4227, 0.6708], ["O", 0.7513, 0.7785, 0.4965], ["Ta", 0.3195, 0.6443, 0.2561], ["Si", 0.7045, 0.2041, 0.7487], ["O", 0.9634, 0.6947, 0.4498], ["Ta", 0.3122, 0.5158, 0.9272], ["O", 0.1518, 0.6636, 0.3058], ["Si", 0.1326, 0.0517, 0.6898], ["O", 0.8583, 0.9439, 0.0666], ["Ta", 0.3215, 0.6648, 0.5667], ["Si", 0.346, 0.3621, 0.5457], ["O", 0.0835, 0.9969, 0.812], ["Si", 0.3415, 0.4118, 0.1877], ["Si", 0.0347, 0.7396, 0.3303], ["Ta", 0.4071, 0.0376, 0.0654], ["O", 0.069, 0.8747, 0.3602], ["O", 0.3462, 0.4992, 0.5465], ["O", 0.7743, 0.5542, 0.8469], ["O", 0.4581, 0.9273, 0.1746], ["Si", 0.794, 0.6884, 0.7991], ["O", 0.793, 0.5506, 0.4997], ["O", 0.8527, 0.7644, 0.8946], ["Ta", 0.7815, 0.4086, 0.9143], ["O", 0.3605, 0.3646, 0.9467], ["O", 0.4657, 0.2964, 0.4948], ["O", 0.0951, 0.1858, 0.6739], ["O", 0.858, 0.6866, 0.6691], ["Si", 0.8372, 0.4318, 0.4411], ["O", 0.4569, 0.3391, 0.1489], ["O", 0.4454, 0.6701, 0.6724], ["O", 0.0007, 0.2881, 0.1669], ["O", 0.305, 0.83, 0.5868], ["O", 0.4765, 0.5609, 0.8803], ["O", 0.7612, 0.3233, 0.5003], ["O", 0.4838, 0.7687, 0.9957], ["O", 0.6574, 0.7301, 0.788], ["O", 0.3188, 0.9254, 0.9838], ["O", 0.616, 0.3543, 0.9257], ["O", 0.2203, 0.3176, 0.4911], ["O", 0.3077, 0.7023, 0.9025], ["O", 0.0412, 0.842, 0.0036]]}, "run_times": ["r²SCAN and HSE06 on the channel's crystal in our DFT code (8 atoms): 44 s on 16 vCPUs (Intel Xeon).", "melt, quench and vibrations of the glass with PET-MAD, 6 runs (99 atoms): 1,942 to 2,043 s each on 4 vCPUs (AMD EPYC).", "r²SCAN relaxation of the glass in our DFT code, 6 runs (99 atoms): 217 to 488 s each on 16 vCPUs (AMD EPYC, Intel Xeon).", "levels of the glass in our DFT code, once with HSE06 and twice with dielectric-dependent PBE0, 6 runs (99 atoms): 219 to 528 s each on 16 vCPUs (AMD EPYC, Intel Xeon).", "melt and quench of the insulator on the channel with PET-MAD, 10 runs (236 atoms): 1,180 to 1,805 s each on 16 vCPUs (AMD EPYC).", "r²SCAN relaxation of the stack in our DFT code, 10 runs (236 atoms): 239 to 751 s each on 16 vCPUs (AMD EPYC, Intel Xeon)."]}